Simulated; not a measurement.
{"formula": "Fe3BO6", "space_group": "Pnma", "property": "effective masses", "method": {"name": "r²SCAN+U without spin–orbit coupling or phonons, as the bare bands' conductivity masses, averaged over each edge's carriers at 300 K", "program": "The DFT code and BoltzTraP2 26.3.1"}, "notes": ["A carrier's mass is the harmonic mean over directions.", "The distance to the next band is the least at one k-point, among the states within 0.1 eV of the edge.", "The moments are held in their order, which a real crystal may have lost at 300 K. Another order, even of nearly the same energy, can halve or double a heavy mass.", "Values are capped at 50 mₑ. A heavier mass is only rough, and the interpolation's noise can make it far too light.", "These masses can depend strongly on the U, and with the same U two codes differed by a quarter in one of our tests. Real carriers in such a crystal may hop as small polarons, which are left out.", "Coordinates of k are in the reciprocal axes of the conventional cell.", "The remaining notes are on the crystal's structure and ground state.", "In our tests on oxides, the gap in r²SCAN with a U missed measured ones by 0.5 eV on average, and was about as often too wide as too narrow.", "r²SCAN+U can choose the wrong magnetic order, or give one to a crystal that really has none."], "caution": "Some of these results are doubtful; see the notes after them.", "structure": {"cell": {"a": 10.06, "b": 8.549, "c": 4.474}, "sites": [["Fe", "4c", 0.0874, 0.25, 0.0256], ["Fe", "8d", 0.1288, 0.5646, 0.5195], ["B", "4c", 0.2827, 0.25, 0.5894], ["O", "4c", 0.2814, 0.25, 0.2684], ["O", "4c", 0.4189, 0.25, 0.7249], ["O", "8d", 0.0348, 0.0824, 0.2656], ["O", "8d", 0.2148, 0.1119, 0.7342]], "relaxed_in": "r²SCAN+U (U = 2.5 eV on Fe)", "starting_structure": "a measured one from the Crystallography Open Database"}, "values": {"electron_mass_mₑ": 7.6, "electron_masses_by_direction_mₑ": {"along b": 2.8, "along c": 31, "along a": "over 50"}, "electron_density_of_states_mass_mₑ": 9.9, "effective_density_of_conduction_states_at_300_K_per_cm3": 7.9e+20, "conduction_bottom_at": "zone-boundary point k = (0.5, 0, 0)", "distance_to_the_next_conduction_band_of_its_spin_eV": 0.01, "hole_mass_mₑ": 1.6, "hole_masses_by_direction_mₑ": {"along a": 1.1, "along b": 1.8, "along c": 2.2}, "hole_density_of_states_mass_mₑ": 1.6, "effective_density_of_valence_states_at_300_K_per_cm3": 4.9e+19, "valence_top_at": "zone-boundary point k = (0.5, 0, 0)", "distance_to_the_next_valence_band_of_its_spin_eV": 0.23}, "ground_state": {"method": "r²SCAN+U", "program": "dft", "energy_above_hull_meV_per_atom": 3, "magnetic_order": "antiferromagnetic"}, "notes_on_the_results": {"notes": ["Electrons, whose edge lies at the zone-boundary point k = (0.5, 0, 0): 2.78 mₑ along b, 31.1 along c and 590 along a, with a harmonic mean of 7.63. Their density-of-states mass, with all bands and valleys, is 9.93 mₑ. At the edge's own wavevector, the next band of its spin lies 0.10 eV higher. Among the states within 0.1 eV of the edge, that vertical distance falls to about 0.01 eV."], "on_the_method": {"known_error": "We have no test on magnets or on bands as narrow as its electrons', whose masses depend strongly on the functional and the U, and whose real carriers often hop as small polarons."}}, "run_times": {"this_property": ["r²SCAN+U single point with band energies, 5 runs (40 atoms, 108 k-points, spin-polarised): from 52 s (bands at 48 k-points) to 2.7 min (bands at 320 k-points) on 16 vCPUs (AMD EPYC), summing to 10 min.", "BoltzTraP2, band interpolation and Boltzmann transport (40 atoms, 28 bands, 523 irreducible k-points): 9 s on 4 vCPUs (Intel Xeon).", "Together these used 2.8 vCPU-hours."]}}